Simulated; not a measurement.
{"formula": "Ag3IF2", "space_group": "C2/m", "property": "relaxed structure and formation energy", "method": {"name": "r²SCAN", "program": "dft", "known_error": "On oxides and halides in our tests, it missed measured formation enthalpies by 0.07 eV per atom and volumes by 1% on average. Its competing phases and elements may have used any of our builds. Put on one zero, their energies agreed within 0.13 meV per atom in nine of ten, but about one magnetic run in fifty ended in another state."}, "notes": ["A learned potential took the relaxation's first steps, and DFT finished it. No distortion of lower symmetry was looked for, except any that an order of spins or orbitals brings, so the crystal may be unstable against one.", "The values with spin–orbit coupling rest on a further run, with no atom moved. All the others leave it out.", "The hull is built from a list of measured and predicted phases of these elements, in the same method. Most of those were relaxed by a learned potential and then loosely by DFT, which in a few left the potential's cell as it was.", "In our tests the cohesive energies of 22 transition metals missed by 0.4 eV per atom on average, and a compound carries its elements' errors in proportion.", "A label such as Ag1 counts that element's sites, in the structure's order.", "The formation energy is relative to fcc Ag, solid I₂ and F₂ molecules.", "Our list of phases has no other structure of this formula, so none was compared.", "r²SCAN puts Cu's and Ag's filled d levels too high, so such a compound's gap is typically 1 to 2 eV too narrow, and can close."], "values": {"formation_energy_eV_per_atom": -0.856, "energy_above_hull_meV_per_atom": 32, "cohesive_energy_eV_per_atom": 2.79, "band_gap_eV": 1.12, "gap_is_direct": false, "least_direct_gap_eV": 1.26, "density_g_per_cm3": 6.3, "volume_Å3_per_atom": 21.45, "magnetic_order": "none", "formation_energy_with_spin_orbit_eV_per_atom": -0.849, "band_gap_with_spin_orbit_eV": 1.08, "least_direct_gap_with_spin_orbit_eV": 1.17, "dimensions_of_bonding": 3, "is_polar": false, "nearest_neighbours_Å": {"Ag–F": 2.31, "Ag–I": 2.78}, "neighbours": {"Ag1": "3 F (1 at 2.34 and 2 at 2.47 Å), 1 Ag at 2.81 Å and 2 I at 2.89 and 2.94 Å", "Ag2": "4 F (2 at 2.33, 1 at 2.44 and 1 at 2.49 Å), 1 Ag at 2.81 Å and 1 I at 2.88 Å", "Ag3": "2 F at 2.31 and 2.44 Å (91° apart), 2 I at 2.78 Å and 1 Ag at 2.81 Å [AgF₂I₂, with angles of 91, 95, 110 and 124°]", "I": "5 Ag at 2.78 to 2.94 Å", "F1": "4 Ag (2 at 2.33, 1 at 2.34 and 1 at 2.44 Å)", "F2": "5 Ag at 2.31 to 2.49 Å"}, "lowest_mixture_of_other_formulas": [{"formula": "Ag2IF", "space_group": "P2_1/m", "share_of_atoms": 0.667, "formation_energy_eV_per_atom": -0.752, "structure_is_by_analogy": true}, {"formula": "AgF", "space_group": "P6_3/mmc", "share_of_atoms": 0.333, "formation_energy_eV_per_atom": -1.159, "structure_is_from": "our own calculations"}], "energy_above_that_mixture_meV_per_atom": 32}, "structure": {"cell": {"a": 16.499, "b": 4.554, "c": 7.215, "beta": 108.25}, "sites": [["Ag", "4i", 0.0472, 0, 0.3684], ["Ag", "4i", 0.2859, 0, 0.6643], ["Ag", "4i", 0.4062, 0, 0.039], ["I", "4i", 0.1369, 0, 0.791], ["F", "4i", 0.1841, 0, 0.3352], ["F", "4i", 0.4448, 0, 0.7581]], "relaxed_in": "r²SCAN", "before_relaxation": {"source": "a calculated one from the Alexandria database", "space_group": "C2/m", "cell": {"a": 16.588, "b": 4.632, "c": 7.467, "beta": 107.17}, "sites": [["Ag", "4i", 0.0506, 0, 0.3749], ["Ag", "4i", 0.2838, 0, 0.6789], ["Ag", "4i", 0.406, 0, 0.0451], ["I", "4i", 0.1312, 0, 0.7866], ["F", "4i", 0.1902, 0, 0.3505], ["F", "4i", 0.4424, 0, 0.7643]]}}, "notes_on_the_results": {"notes": ["Through its 2 I and 3 F, Ag1 shares edges with 6 Ag, and corners with 7 Ag (Ag–F/I–Ag 110 to 140°). Through its 1 I and 4 F, Ag2 shares edges with 5 Ag, and corners with 7 Ag (Ag–F/I–Ag 72 to 160°). Through its 2 I and 2 F, Ag3 shares edges with 3 Ag, and corners with 10 Ag (Ag–F/I–Ag 72 to 160°).", "The AgF in the mixture lies 20 meV per atom below a measured form, which is in space group Fm-3m (COD 9008598).", "The relaxed crystal is itself among the listed phases, one from Alexandria.", "No lower state came from starting with parallel or opposed spins.", "The band gap is indirect, from a point near k = (1, 0.39, −0.48) to Γ. The least direct gap lies at Γ. Here k is in the reciprocal axes of the conventional cell."]}, "run_times": {"relaxation_and_ground_state": ["The learned potential PET-MAD, first guess at the structure, which DFT may not use (12 atoms): 12 s on 4 vCPUs (Intel Xeon).", "r²SCAN single point, 6 runs (12 atoms): from 5 s (24 k-points, light settings) to 21 s (160 k-points) on 4 vCPUs (Intel Xeon), summing to 74 s.", "r²SCAN single point (24 atoms, 18 k-points, spin-polarised, light settings): 12 s on 16 vCPUs (Intel Xeon).", "r²SCAN relaxation (12 atoms, 36 k-points, 7 steps): 45 s on 4 vCPUs (Intel Xeon).", "r²SCAN single point with band energies (12 atoms, 48 k-points, bands at 86 k-points): 8 s on 16 vCPUs (AMD EPYC).", "r²SCAN single point with band energies, 2 runs (12 atoms, 48 k-points): 24 s (bands at 15 k-points) and 36 s (bands at 20 k-points) on 4 vCPUs (Intel Xeon).", "r²SCAN+SOC single point with band energies (12 atoms, 24 k-points, bands at 12 k-points): 10 s on 16 vCPUs (Intel Xeon).", "Together these used 21 vCPU-minutes."]}}